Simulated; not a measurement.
{"material": "amorphous Ta₉₃Al₇ oxide", "family": "amorphous high-κ oxides", "design": {"base": "Ta", "second": "Al", "second_percent": 7, "third": null, "third_percent": 0, "fourth": null, "fourth_percent": 0, "nitrogen": 0}, "nominal_atomic_percent": {"Al": 2.04, "O": 70.85, "Ta": 27.11}, "method": "The learned potential PET-MAD-S 1.6 cooled 6 melts of about 103 atoms (starting temperature 4100 to 4400 K) at 90 to 97 K/ps, with its pressure corrected to DFT's, to 45% of their starting temperature, and then to 300 K in a few ps. r²SCAN+rVV10 then relaxed each glass's atoms and volume at 0 K. Springs kept the hot anions from pairing. So fast a quench leaves more disorder than a real glass has, and the composition may really crystallise or unmix. VASP then calculated the cells in r²SCAN+rVV10 at one k-point, without spin. A cell counts as relaxed if no force is over 0.15 eV/Å. A learned potential proposes how the ions follow a strain or a field, and directions in which it slides are pinned. That can leave one cell's modulus a fifth too high. The moduli are Voigt's averages, an upper bound. Neighbours are counted within 1.32 times the cation's usual distance to its three nearest anions, and their means are over the cations. The mean bond length averages each kind of bond's median. The formation energy is from the elements' crystals and molecules, whose runs had their own cutoff and k-meshes, with no correction. The electrons' responses are plain r²SCAN's. The spectrum is of independent electrons on a finer mesh, with the empty bands raised by HSE06's shift. Tauc's line is fitted where α is 30,000 to 200,000 per cm, and no gap is given where it ends well below the cells' lowest transitions. The index is at 633 nm, from ε∞ in a finite field, with that spectrum's dispersion.", "check_against_measurements": {"summary": "Against measurements on dense films and bulk glasses of oxides and oxynitrides, this method's mean error, and its root-mean-square error in a change, were: density 1% low and 5% (45 cases); Young's modulus 18% low and 21% (29 cases); index 1% high and 3% (34 cases); dielectric constant κ 3% low and 37% (76 cases); Tauc gap 13% low and 23% (31 cases, and 1 with no value). Over amorphous materials of all sorts, they were 1% high and 2% for 50 bond lengths, and 1% high and 13% for 53 coordination numbers. No formation energy or thermal conductivity was compared.", "properties": {"density": {"bar": "met", "least_change_taken_as_resolved": "12%"}, "Young's modulus": {"bar": "missed, with an error in a change of 21% (23% among films), against a bar of 11% and 64% for predicting no change", "least_change_taken_as_resolved": "26%"}, "refractive index": {"bar": "missed, with an error in a change of 4.1% among films, against a bar of 3.5% and 19% for predicting no change", "least_change_taken_as_resolved": "7%"}, "dielectric constant κ": {"bar": "missed, with an error in a change of 37% (45% among films), against a bar of 15% and 90% for predicting no change", "least_change_taken_as_resolved": "57%"}, "Tauc gap": {"bar": "missed, with an error in a change of 23%, against a bar of 9% and 39% for predicting no change", "least_change_taken_as_resolved": "26%"}, "mean bond length": {"bar": "missed, with an error in a change of 2.7% among films, against a bar of 2% and 22% for predicting no change", "least_change_taken_as_resolved": "4%"}, "mean coordination number": {"bar": "missed, with an error in a change of 13% (15% among films), against a bar of 10% and 69% for predicting no change", "least_change_taken_as_resolved": "17%"}}}, "density_g_per_cm3": {"mean": 7.352, "standard_error": 0.095, "cells": 6}, "youngs_modulus_gpa": {"mean": 92.049, "standard_error": 4.252, "cells": 6}, "refractive_index": {"mean": 2.103, "standard_error": 0.006, "cells": 4}, "static_dielectric_constant": {"mean": 18.526, "standard_error": 0.778, "cells": 4}, "tauc_gap_ev": {"mean": 4.703, "standard_error": 0.035, "cells": 4}, "mean_coordination": {"mean": 5.506, "standard_error": 0.036, "cells": 6}, "mean_bond_length_angstrom": {"mean": 1.947, "standard_error": 0.002, "cells": 6}, "formation_energy_ev_per_atom": {"mean": -3.035, "standard_error": 0.006, "cells": 6}, "reuss_lower_bound_on_youngs_modulus_gpa": 78.947, "neighbours": {"Al": {"O": {"number": 4.167, "median_distance_angstrom": 1.761}}, "O": {"Al": {"number": 0.114, "median_distance_angstrom": 1.761}, "Ta": {"number": 2.148, "median_distance_angstrom": 1.957}}, "Ta": {"O": {"number": 5.601, "median_distance_angstrom": 1.957}}}, "spectrum": {"note": "Near and below the gap it includes the defect states that so fast a quench leaves.", "photon_energy_ev": [3.7, 4.2, 4.7, 5.2, 5.7, 6.2, 6.7, 7.2, 7.7], "epsilon_2": [0.0, 0.0, 0.034, 0.846, 3.044, 4.987, 5.594, 5.499, 4.965]}, "notes_on_the_results": {"remarks": ["HSE06's highest filled and lowest empty levels at Γ, which may be a defect's, lie 4.59, 4.52, 4.92, 4.67 eV apart in the cells. It puts the six levels on each side of the gap 1.05 eV further apart, on average, than r²SCAN does.", "Tauc's line is fitted to the cells' mean r²SCAN spectrum of independent electrons, raised by that much, where α is 30,000 to 200,000 cm⁻¹. α first reaches 10,000 cm⁻¹ at 4.85 eV and 100,000 cm⁻¹ at 5.25 eV.", "The cells' own indices are 2.090, 2.095, 2.115, 2.112, and those cells' mean density is 7.449 g/cm³."]}, "run_times": ["melt and quench on the learned potential PET-MAD-S 1.6 (with VASP's single points, to correct its pressure), 6 runs (103 atoms): 6,768 to 9,051 s each on 4 vCPUs (AMD EPYC).", "r²SCAN+rVV10 relaxation in VASP, 6 runs (103 atoms): 595 to 1,066 s each on 16 vCPUs (AMD EPYC, Intel Xeon).", "r²SCAN response to a field in VASP, 4 runs (103 atoms): 1,440 to 2,618 s each on 16 vCPUs (AMD EPYC, Intel Xeon).", "r²SCAN+rVV10 force constants in VASP, 4 runs (103 atoms): 413 to 723 s each on 16 vCPUs (AMD EPYC, Intel Xeon).", "r²SCAN+rVV10 elastic constants in VASP, 6 runs (103 atoms): 792 to 1,484 s each on 16 vCPUs (AMD EPYC, Intel Xeon).", "HSE06 levels in VASP, 4 runs (103 atoms): 305 to 425 s each on 16 vCPUs (AMD EPYC, Intel Xeon).", "r²SCAN optical spectrum in VASP, 4 runs (103 atoms): 471 to 1,078 s each on 16 vCPUs (AMD EPYC, Intel Xeon)."]}